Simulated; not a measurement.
{"defect": "a vacancy of O", "place": "5.3 Å into the amorphous SiO₂ from interface 2, Ge(001) under SiO₂", "stack": "SiO₂ on Ge(001)", "series": ["the O vacancy in a stack of SiO₂ on Ge(001), by its depth at interface 2, Ge(001) under SiO₂"], "model": "The clean cell has 201 atoms and is 11.4 × 11.4 Å in the plane. It repeats 17 Å of Ge and 12 Å of amorphous SiO₂, with no vacuum. In the plane the Ge has r²SCAN's lattice constant (a = 5.677 Å). The film is one small, fully bonded network of about 2.2 g/cm³, which stands in for the glass. The channel's atoms with one, two and three bonds to O number 2, 5 and 0 at interface 1, and 2, 6 and 0 at interface 2. The cell is one of 48 networks that were annealed by switching bonds under a model of springs, with four H atoms on chosen sorts of site. The learned potential PET-MAD relaxed the lowest, and r²SCAN chose among eight for a low energy, a clean gap, a small field in the channel and a usual density. The cell was aged until 47 anneals and pushes with PET-MAD proposed nothing that r²SCAN put 0.01 eV lower. r²SCAN then relaxed its atoms and its period. A real interface has many local structures, and this is only one.", "method": "Plane-wave PAW DFT in our DFT code, with waves that fade out about a cutoff of 510 eV and end at 561, the one k-point (¼, ¼, ¼) and 0.01 eV of Gaussian smearing. The meta-GGA r²SCAN and the screened hybrid HSE06 each relaxed all the atoms, at a fixed lattice. The learned potential PET-MAD, which knows no charge, relaxed 48 starts near this site and proposed 12 forms. Rough neutral single points, and then the relaxed states' orbitals, suggested which charges could be stable with the Fermi level between about -1.6 and 2.5 eV on HSE06's scale below. No charge past ±4 was tried, nor past ±2 in a cell that differs from the clean one only by an O atom or an added H. r²SCAN relaxed the likeliest forms, and some that were built by rule, with the charge +2, +1 or 0. In each charge that it held, it also relaxed any new form among the lowest two that another learned potential found from those forms and 32 or more distortions. That search had two rounds, whose starts and forms are counted together, repeats included. The second had more and other distortions, and handed up to twice as many forms to r²SCAN. HSE06 relaxed the lowest of them and further starts, with the charge +2, +1 or 0. Each charge's lowest state was then solved again, in every functional, with a free spin and a search for lower electronic states. A charge counts only if it stays at the defect. Its periodic images are removed by this study's own solution of Komsa and Pasquarello's model, with a Gaussian charge and a fitted dipole between layers of calculated permittivity, lined up at the far atoms. As a check, HSE06 relaxed each state again in a cell of twice the area, without that search. A layer's band edges are calculated apart, in the same functional on a k-mesh, and lined up by the potential at its inner atoms. They are the bulk material's, and lack a thin layer's confinement, though a monolayer's are those of the lone sheet. A crystal's have r²SCAN's shift from spin–orbit coupling, which nothing else has, and a glass's lie in the tails of its bands. No energy has vibrations or temperature.", "known_errors": "Against 10 measured levels of dangling bonds at Si and SiC under SiO₂, HSE06 was 0.58 eV off on average (28% of the gap). That failed our check, as it did no better between like cases than predicting no change. On Si its +1/0 levels were on average 0.31 eV too low (28%), and its 0/−1 levels 0.13 eV too high (12%). On SiC those of a C adatom over a second-layer C, which may not be the measured centre, were 2.01 eV too high (62%). Against 46 measured levels of main-group defects in bulk crystals, placed in the middle of such stacks' channels, HSE06 gave a value for 43, and was 0.13 eV off on average (7% of the gap). That missed our marks, but beat predicting no change between like cases. Against 24 measured levels of transition metals placed likewise, HSE06 was 0.18 eV off on average (13% of the gap). That passed our check. Against 9 measured levels in insulators, which are less surely assigned, HSE06 gave a value for 7, and was 0.54 eV off on average (8% of the insulator's calculated gap), mostly too low. That missed our marks, but beat predicting no change between like cases. Against 36 measured valence offsets at insulators, HSE06 was 0.73 eV off on average (36% of their size), mostly too low. That missed our marks, but beat predicting no change between like cases. HSE06's isotropic hyperfine couplings were a median of 22% from 9 measured ones. That missed our marks, but beat predicting no change between like cases. A 4×4 k-mesh moved r²SCAN's formation energies of seven defects by up to 0.03 eV (about 1%) in a stack on Si that is 12 Å wide, and a Si vacancy's by 0.18 eV (about 5%) in one of 11 Å. The search for forms had one round unless the method says two, and it can miss a lower one, above all in a glass. After one round, a harder search put some charge over 0.1 eV lower in r²SCAN in 18 of 70 random defects, by 0.55 eV on average (19% of those formation energies) and up to 1.3. After two, a third round did so in 8 of 50 others, by 0.47 eV on average (23% of those formation energies) and up to 1.0. A state with fewer than two unpaired electrons had our DFT code's light search for lower electronic states, and its standard one lowered none of 180 such states. In 139 defects, VASP's r²SCAN levels on the same structures differed by 0.02 eV on average (0.8% of the first layer's HSE06 gap).", "notes": ["The defect may have further levels in its own layer's wider gap, since a charge whose orbital lies in the bands of Ge can't be kept on it here.", "At a level outside the gap of Ge, one of the two charges would in time give its carrier to those bands. It stays at the defect here, since this thin cell's gap is wider or its own atoms hold it."], "conventions": "Edges, levels and orbitals count from each functional's own valence edge of Ge, where that layer comes nearest to the defect. A formation energy has the Fermi level there, and exchanges atoms with O₂ molecules. Atoms keep their numbers in the clean stack. The near atoms' places count from the defect's centre, with z across the layers. Each is at its periodic image nearest that, so a bond may cross the cell's edge. An IAO charge is an atom's charge in our DFT code's intrinsic atomic orbitals. A distortion includes any shift of whole layers against each other, which so small a cell can exaggerate.", "the_site_in_the_clean_stack_in_HSE06": {"atoms": [{"atom": "O161", "bonds_angstrom": ["Si 1.610", "Si 1.613"], "bond_angles_degrees": [126.9], "iao_charge": -0.92}], "distances_between_its_neighbours_angstrom": [2.88]}, "band_edges_eV": {"HSE06": {"Ge": {"valence": 0.0, "conduction": 0.67}, "amorphous SiO₂": {"valence": -3.61, "conduction": 3.86}}, "HISS": {"Ge": {"valence": 0.0, "conduction": 0.93}, "amorphous SiO₂": {"valence": -4.13, "conduction": 4.41}}, "TASK": {"Ge": {"valence": 0.0, "conduction": 0.73}, "amorphous SiO₂": {"valence": -3.25, "conduction": 5.25}}, "r²SCAN": {"Ge": {"valence": 0.0, "conduction": 0.26}, "amorphous SiO₂": {"valence": -2.94, "conduction": 3.43}}, "G₀W₀ from HSE06, in the bulk crystal, on HSE06's scale, with no like correction to the defect's levels": {"known_error": "G₀W₀'s edges aren't shown to be better than the hybrids'.", "Ge": {"valence": -0.51, "conduction": 0.27}}}, "lowest held charges as the Fermi level rises through the gap of Ge": {"HSE06": ["0"], "HISS": ["0"], "TASK": ["0"], "r²SCAN": ["0"]}, "charge_transition_levels": [{"charges": "+2/+1", "eV": {"HSE06": -0.68, "HISS": -0.52, "TASK": -0.95, "r²SCAN": -0.93}, "against Ge": {"under the valence edge": ["HSE06", "HISS", "TASK", "r²SCAN"]}, "in_HSE06": {"both_charges_can_be_the_lowest": false, "mass_weighted_distortion_angstrom_root_u": 3.9, "from the edges of Ge, eV": {"over_valence": -0.68, "under_conduction": 1.34}, "from the edges of amorphous SiO₂, eV": {"over_valence": 2.93, "under_conduction": 4.54}, "eV in a cell of twice the area": -0.7}}, {"charges": "+2/0", "eV": {"HSE06": -1.83, "HISS": -1.69, "TASK": -1.98, "r²SCAN": -2.0}, "against Ge": {"under the valence edge": ["HSE06", "HISS", "TASK", "r²SCAN"]}, "in_HSE06": {"both_charges_can_be_the_lowest": true, "mass_weighted_distortion_angstrom_root_u": 10.9, "note": "The two charges differ in their bonds, so the distortion and any relaxation energy include that rebonding, which may have a barrier.", "from the edges of Ge, eV": {"over_valence": -1.83, "under_conduction": 2.5}, "from the edges of amorphous SiO₂, eV": {"over_valence": 1.78, "under_conduction": 5.69}, "eV in a cell of twice the area": -1.87}}, {"charges": "+1/0", "eV": {"HSE06": -2.99, "HISS": -2.85, "TASK": -3.0, "r²SCAN": -3.07}, "against Ge": {"under the valence edge": ["HSE06", "HISS", "TASK", "r²SCAN"]}, "in_HSE06": {"both_charges_can_be_the_lowest": false, "mass_weighted_distortion_angstrom_root_u": 10.9, "note": "The two charges differ in their bonds, so the distortion and any relaxation energy include that rebonding, which may have a barrier.", "from the edges of Ge, eV": {"over_valence": -2.99, "under_conduction": 3.65}, "from the edges of amorphous SiO₂, eV": {"over_valence": 0.62, "under_conduction": 6.85}, "eV in a cell of twice the area": -3.03}}], "U = E(q+1) + E(q−1) − 2E(q), in eV, by q": {"+1": {"HSE06": -2.31, "HISS": -2.33, "TASK": -2.04, "r²SCAN": -2.14}}, "charge_states": [{"charge": "+2", "formation_energy_eV": {"HSE06": 8.7, "HISS": 8.82, "r²SCAN": 9.22}, "in_HSE06": {"net_spin_moment_mu_B": 0, "atoms": [{"atom": "Si123", "bonds_angstrom": {"O162": 1.55, "O178": 1.553, "O163": 1.563}, "bond_angles_degrees": [118.4, 119.0, 122.1], "iao_charge": 1.9, "iao_charge_in_the_clean_stack": 1.83}, {"atom": "Si107", "bonds_angstrom": {"O149": 1.549, "O198": 1.553, "O146": 1.556}, "bond_angles_degrees": [117.7, 120.7, 121.2], "iao_charge": 1.9, "iao_charge_in_the_clean_stack": 1.85}], "distances_across_the_defect_angstrom": {"Si123–Si107": 3.95}, "largest_move_of_a_host_atom_angstrom": {"within 5 Å": 0.73, "beyond": 0.38}, "localised_orbitals": [{"eV": 0.75, "spin": "both", "filling": 0.0, "share_on_the_near_atoms": 0.85, "largest_shares": {"Si123": 0.23, "Si107": 0.2, "O163": 0.08, "O198": 0.06}}, {"eV": 1.32, "spin": "both", "filling": 0.0, "share_on_the_near_atoms": 0.81, "largest_shares": {"Si123": 0.26, "Si107": 0.2, "O178": 0.06, "O163": 0.06}}], "included_correction_for_periodic_images_eV": 0.69, "near_atoms_angstrom": {"Si107": [1.26, -1.71, -0.35], "Si123": [-1.95, -0.07, 1.25], "O146": [2.28, -0.53, -0.35], "O198": [0.68, -2.25, 0.98], "O163": [-2.28, -1.2, 0.22], "O178": [-1.07, -0.32, 2.5], "O162": [-2.36, 1.39, 0.92], "O149": [0.68, -2.26, -1.68], "O174": [-1.95, 1.65, -1.62], "O186": [1.14, 1.11, 2.65], "O141": [0.25, -0.29, -3.35], "O199": [2.29, 1.41, -2.18], "Si122": [-0.23, 0.79, 3.45], "Si119": [3.17, 0.22, -1.58], "Si105": [-3.03, 1.96, -0.47], "Si108": [0.44, -1.88, -3.29], "Si113": [-0.14, -3.46, 1.8]}}, "change of HSE06's formation energy in a cell of twice the area, eV": 0.03}, {"charge": "+1", "formation_energy_eV": {"HSE06": 8.02, "HISS": 8.3, "r²SCAN": 8.28}, "in_HSE06": {"net_spin_moment_mu_B": 1, "atoms": [{"atom": "Si123", "bonds_angstrom": {"O162": 1.622, "O178": 1.627, "O163": 1.657}, "bond_angles_degrees": [106.6, 106.6, 108.4], "iao_charge": 1.39, "iao_charge_in_the_clean_stack": 1.83}, {"atom": "Si107", "bonds_angstrom": {"O198": 1.548, "O149": 1.552, "O146": 1.56}, "bond_angles_degrees": [117.9, 119.4, 122.5], "iao_charge": 1.92, "iao_charge_in_the_clean_stack": 1.85}], "distances_across_the_defect_angstrom": {"Si123–Si107": 4.21}, "largest_move_of_a_host_atom_angstrom": {"within 5 Å": 1.23, "beyond": 0.29}, "hirshfeld_spins": {"Si123": 0.68}, "hyperfine_couplings_MHz": [{"atom": "Si123", "isotope": "Si-29", "isotropic": -1154.1, "principal_values": [-1274.5, -1094.2, -1093.7]}, {"atom": "O178", "isotope": "O-17", "isotropic": -68.9, "principal_values": [-91.2, -58.2, -57.2]}, {"atom": "O162", "isotope": "O-17", "isotropic": -54.4, "principal_values": [-75.8, -44.2, -43.3]}, {"atom": "O163", "isotope": "O-17", "isotropic": -42.7, "principal_values": [-68.4, -30.4, -29.2]}], "localised_orbitals": [{"eV": -1.45, "spin": "up", "filling": 1.0, "share_on_the_near_atoms": 0.91, "largest_shares": {"Si123": 0.61, "O178": 0.09}}], "included_correction_for_periodic_images_eV": 0.19, "near_atoms_angstrom": {"Si107": [1.16, -1.59, -0.27], "O146": [2.24, -0.46, -0.31], "O163": [-2.24, -1.21, 0.27], "O198": [0.71, -2.25, 1.05], "O149": [0.57, -2.13, -1.6], "O178": [-1.06, -0.33, 2.49], "O162": [-2.25, 1.35, 0.89], "Si123": [-2.36, -0.14, 1.53], "O174": [-1.96, 1.63, -1.68], "O186": [1.15, 1.11, 2.65], "O141": [0.24, -0.25, -3.39], "Si122": [-0.26, 0.76, 3.39], "O199": [2.33, 1.41, -2.21], "Si119": [3.17, 0.22, -1.54], "Si105": [-2.95, 1.9, -0.44], "Si108": [0.4, -1.83, -3.22], "Si113": [-0.15, -3.48, 1.8]}}, "change of HSE06's formation energy in a cell of twice the area, eV": 0.01}, {"charge": "0", "formation_energy_eV": {"HSE06": 5.03, "HISS": 5.45, "r²SCAN": 5.21}, "in_HSE06": {"net_spin_moment_mu_B": 0, "atoms": [{"atom": "Si123", "bonds_angstrom": {"O162": 1.625, "O163": 1.631, "O178": 1.639, "Si107": 2.335}, "bond_angles_degrees": [99.9, 103.7, 105.8, 107.2, 111.4, 128.6], "iao_charge": 1.38, "iao_charge_in_the_clean_stack": 1.83}, {"atom": "Si107", "bonds_angstrom": {"O146": 1.623, "O149": 1.624, "O198": 1.631, "Si123": 2.335}, "bond_angles_degrees": [94.7, 105.3, 106.8, 110.8, 112.8, 124.7], "iao_charge": 1.41, "iao_charge_in_the_clean_stack": 1.85}], "distances_across_the_defect_angstrom": {"Si123–Si107": 2.33}, "new_bonds_angstrom": {"Si107–Si123": 2.33}, "largest_move_of_a_host_atom_angstrom": {"within 5 Å": 0.44, "beyond": 0.25}, "localised_orbitals": [{"eV": -2.61, "spin": "both", "filling": 1.0, "share_on_the_near_atoms": 0.71, "largest_shares": {"Si123": 0.18, "Si107": 0.17, "O198": 0.08, "O163": 0.07}}], "included_correction_for_periodic_images_eV": 0.0, "near_atoms_angstrom": {"Si123": [-1.14, -0.13, 0.7], "Si107": [0.84, -1.07, -0.11], "O162": [-1.71, 1.38, 0.48], "O146": [2.24, -0.28, -0.28], "O149": [0.57, -1.84, -1.52], "O163": [-2.23, -1.16, 0.06], "O178": [-1.06, -0.28, 2.33], "O198": [0.9, -2.25, 1.01], "O186": [1.11, 1.15, 2.65], "O174": [-2.25, 1.54, -2.0], "Si122": [-0.33, 0.77, 3.32], "O141": [0.15, -0.11, -3.44], "Si105": [-2.84, 1.88, -0.53], "Si119": [3.22, 0.24, -1.47], "Si108": [0.4, -1.67, -3.1], "O199": [2.52, 1.44, -2.3], "Si113": [-0.01, -3.37, 1.73]}}, "change of HSE06's formation energy in a cell of twice the area, eV": -0.04}], "to_add_to_HSE06's_formation_energies_eV": {"with O from amorphous SiO₂ that is in equilibrium with the element Si": -4.29}, "agreement_of_the_functionals": {"formation_energies_of_one_sign": "3 of 3"}, "run_times": ["r²SCAN relaxation in our DFT code, 10 runs (200 to 201 atoms): 65 to 516 s each on 16 vCPUs (AMD EPYC, Intel Xeon).", "search of the defect's forms with the learned potential PET-MAD, 2 runs (200 atoms): 181 to 309 s each on 16 vCPUs (AMD EPYC, Intel Xeon).", "r²SCAN single point with a search for lower states in our DFT code, 4 runs (200 to 201 atoms): 143 to 310 s each on 16 vCPUs (AMD EPYC).", "r²SCAN rough single points on the proposed forms in our DFT code, 4 runs (200 atoms): 90 to 145 s each on 16 vCPUs (AMD EPYC).", "relaxations with a learned potential, and not DFT, 6 runs (200 atoms): 5 to 11 s each on one shared H100.", "HSE06 relaxation in our DFT code, 3 runs (200 to 201 atoms): 404 to 593 s each on 16 vCPUs (AMD EPYC, AMD EPYC 9755, Intel Xeon 6975P-C).", "HSE06 single point with a search for lower states in our DFT code (201 atoms): 45 s on one H200.", "HSE06 relaxation in our DFT code (200 atoms): 873 s on 32 vCPUs (AMD EPYC 9755).", "HSE06 single point with a search for lower states in our DFT code, 4 runs (200 atoms): 913 to 3,676 s each on 32 vCPUs (AMD EPYC, Intel Xeon).", "HISS single point with a search for lower states in our DFT code, 3 runs (200 atoms): 834 to 1,897 s each on 32 vCPUs (AMD EPYC, Intel Xeon).", "HISS single point with a search for lower states in our DFT code (201 atoms): 64 s on one H200.", "TASK single point with a search for lower states in our DFT code, 4 runs (200 to 201 atoms): 155 to 387 s each on 16 vCPUs (AMD EPYC, Intel Xeon).", "HSE06 relaxation in our DFT code, 4 runs (401 to 402 atoms): 851 to 1,887 s each on 60 vCPUs (AMD EPYC, Intel Xeon)."]}